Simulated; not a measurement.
{"material": "rutile TiO₂ with 2 Mg for Ti and 2 O vacancies in 8 formula units, in the lowest arrangement found, stress-free", "wanted": "its permittivity, soft modes and gap, as a capacitor's dielectric", "series": ["rutile TiO₂ with n times 1 Mg for Ti and 1 O vacancy, in the lowest arrangement found, stress-free: the share changes", "rutile TiO₂ with 2 M for Ti and 2 O vacancies in 8 formula units, in the lowest arrangement found, stress-free: M changes"], "method": "Plane-wave PAW DFT in VASP 6.6.1 (a patched build, r10), at 0 K and without spin, in a neutral periodic cell, Ti₆Mg₂O₁₄. It has a cutoff of 600 eV, mostly the GW potentials, a correction for Pulay stress, and 16 k-points, moved a quarter of a step off Γ. The learned potential PET-MAD relaxed all 96 distinct arrangements of the added and missing atoms. It then searched for distortions from 222 shaken starts, and PBEsol relaxed its lowest 4 minima and went on from the lowest. The arrangements had two searches, of which the second and longer favoured symmetric ones, and replaced the first only if PBEsol put it 3 meV per formula unit lower. As the cell repeats, its added Mg atoms form endless rows of sites under 4.7 Å apart. Each functional relaxed the atoms and the lattice itself, and went on downhill wherever a vibration at Γ was unstable, alone or with a strain, whose stiffness was taken from the learned potential. So only distortions with this cell's period were tried. Force constants are by central differences: along all 63 directions in PBEsol, and along the soft and polar ones (12 in r²SCAN+rVV10 and 14 in the LDA) in the others, with PBEsol's between the rest. Optical permittivities and Born charges are by perturbation theory, which VASP doesn't have for meta-GGAs. So each permittivity that is labelled r²SCAN+rVV10 has that functional's structure and forces, but PBEsol's optical part and Born charges on that structure. For fields of 1 MV/cm, the atoms are relaxed at fixed strain under the field's forces on their zero-field Born charges, with the symmetry that the field leaves. Gaps are on a finer mesh through Γ. A hybrid's is for the r²SCAN+rVV10 structure, as PBEsol's gap there plus the hybrid's change from it on a coarse mesh. The dielectric-dependent hybrid is PBE0 with its share of exact exchange set to 1 over PBEsol's mean optical permittivity there.", "definitions": "Permittivities are relative and at fixed strain, for one domain with classical ions at 0 K, and have no part from moving walls, hopping defects or carriers. a, b and c are the conventional axes of the ideal rutile structure, as this cell deforms them. Where it shears them, values along a, b and c are along the three perpendicular directions that lie nearest to them. A mean is a third of the trace. A numerical range is for every force constant being 0.1 eV/Å² stiffer or softer, and a permittivity is given as over a value where a direction that carries a dipole is too flat to resolve. The permittivity between two fields is the change in electric displacement over the change in field, each applied to the relaxed cell. An axis's soft mode is the lowest transverse vibration that gives at least a tenth of the ions' permittivity along it, or else the one that gives most. Where several give about a tenth, a slight change in the forces can change which that is. A negative frequency is an imaginary one. A polar distortion is one that allows a polarisation which the ions on their ideal sites wouldn't, and may be only a dopant's off-centring. Shifts are from the nearest ideal sites, less the anions' mean shift. Their polarisation has no part from the electrons, and includes that of the atoms that move around a dopant or vacancy, which isn't ferroelectricity. Space groups hold within 0.012 Å, and coordinations are Hoppe's effective ones. A cell's framework is the bonds of the cations on Ti's sites, up to 1.3 times each one's mean length. The cell counts as its phase while it keeps most of the ideal framework's bonds, gains few others, and keeps roughly its shape, so it may be tilted, distorted, or rebuilt around a dopant.", "known_errors": ["Against measurements, where the first method is judged by marks that were set beforehand. In these checks alone, a cell with any polar distortion counts as having a 1/ε of 0, since none of the measured crystals is ferroelectric.", "1/ε of rutile, anatase, SnO₂ and GeO₂ at room temperature, in r²SCAN+rVV10, PBEsol and the LDA: 7 values are off by a mean 27%, 31% and 21%, or with signs −23%, −31% and −19% (mark 20%). That misses.", "1/ε of rutile, titanates and BaZrO₃ under 50 K, in r²SCAN+rVV10, PBEsol and the LDA: 6 values are off by a mean 32%, 49% and 31%, or with signs −27%, −49% and −2.7% (mark 20%). That misses.", "1/ε between undoped oxides or their axes, in r²SCAN+rVV10, PBEsol and the LDA: 20 changes are off by 23%, 24% and 26% of their mean size (mark 50%); the sign is right in 20, 20 and 20 of 20 (mark 80%). That passes. Scored again afterwards, with each polar cell's own permittivity: 20 changes are off by 24%, 26% and 26% of their mean size; the sign is right in 20, 19 and 20 of 20.", "1/ε with doping or alloying, in rutile, perovskites and MgO, where Al in rutile has only a sign, in r²SCAN+rVV10, PBEsol and the LDA: 7 changes are off by 132%, 122% and 136% of their mean size (mark 50%); the sign is right in 8, 5 and 7 of 10 (mark 80%). That misses. Scored again afterwards, with each polar cell's own permittivity: 7 changes are off by 62%, 72% and 63% of their mean size; the sign is right in 8, 6 and 7 of 10.", "SrTiO₃'s permittivity between ±1 MV/cm at room temperature, from a fit that is probably extrapolated, and which of two directions in rutile a field lowers more, in r²SCAN+rVV10, PBEsol and the LDA: 1 value is off by 39%, 54% and 17%, or with signs 39%, 54% and 17% (mark 30%); the sign is right in 1, 1 and 1 of 1 (mark 100%). That misses.", "Undoped oxides' soft modes at room temperature, in r²SCAN+rVV10, PBEsol and the LDA: 11 values are off by a mean 17%, 27% and 15%, or with signs −14%, −27% and −9% (mark 15%). That misses.", "Undoped oxides' lattice constants at room temperature, in r²SCAN+rVV10, PBEsol and the LDA: 12 values are off by a mean 0.2%, 0.3% and 1.2%, or with signs −0.2%, −0.3% and −1.2% (mark 0.5%). That passes.", "Undoped oxides' optical permittivity, which for the first method is PBEsol's on its structure, in r²SCAN+rVV10, PBEsol and the LDA: 7 values are off by a mean 15%, 16% and 15%, or with signs 15%, 16% and 15% (mark 10%). That misses.", "Undoped oxides' gaps, mostly optical ones, in HSE06, the dielectric-dependent hybrid, r²SCAN+rVV10, PBEsol and the LDA: 18 values are off by a mean 8%, 6%, 29%, 42% and 40%, or with signs −2.6%, 3.0%, −29%, −42% and −40% (mark 10%); 11 changes are off by 38%, 20%, 38%, 48% and 43% of their mean size (mark 50%); the sign is right in 10, 11, 10, 9 and 10 of 11 (mark 80%). That passes.", "Undoped rutile TiO₂ is much too soft here. Its permittivity in r²SCAN+rVV10 is about 270 along a and 440 along c, against a measured 90 and 167 at room temperature, and 115 and 251 at 4 K (Samara and Peercy). So it probably turns polar too readily with strain or dopants. In PBEsol even the stress-free crystal distorts, by its vibration at (½, ½, ¼), which the real one doesn't.", "A ferroelectric cell's permittivity is that of one frozen domain. So a dopant or strain that makes it more polar can lower it here, and yet raise it at room temperature, by bringing the Curie point nearer. No such permittivity has a check against measurements.", "A finer k-mesh moved a soft mode's force constant by up to 0.1 eV/Å² in rutile, anatase and SrTiO₃, which is about 3% of a permittivity of 100, and 30% of one of 1,000. Equivalent axes can differ by as much. Four cases were repeated whole on finer meshes, which moved their gaps by under 1%.", "In the first 63 repeats in Quantum ESPRESSO, with other potentials, PBEsol's 1/ε differed by a median 3%. Soft crystals differed more: KTaO₃'s permittivity was about 330 here and 2,500 there, and BaO's 109 and 75.", "A doped cell is one arrangement, and not an average over them. So the arrangement, and the cell's shape, can decide the sign of a change, and of a trend with the share.", "The learned potential slightly favours polar forms. Of the first 135 cells that were searched again from another seed, two ended lower, by 1 and 4 meV per formula unit. "], "doubts": ["Some of these results are doubtful; see the notes after them."], "static_permittivity_along_a_b_c": {"r²SCAN+rVV10": [25.6, 24.8, 19.1], "PBEsol": [26.5, 25.8, 19.6], "LDA": [27.2, 27.3, 19.6]}, "mean_static_permittivity": {"r²SCAN+rVV10": 23.1, "PBEsol": 24.0, "LDA": 24.7}, "principal_static_permittivities": {"r²SCAN+rVV10": [17.2, 22.1, 30.2], "PBEsol": [17.6, 22.9, 31.4], "LDA": [18.2, 22.9, 32.9]}, "optical_permittivity_along_a_b_c": {"PBEsol on the r²SCAN+rVV10 structure": [5.17, 5.04, 5.27], "PBEsol": [5.12, 5.01, 5.23], "LDA": [5.24, 5.12, 5.36]}, "along a (the most polarisable axis in PBEsol)": {"static_permittivity's_numerical_range": {"r²SCAN+rVV10": [25.2, 26.1], "PBEsol": [26.1, 27.0], "LDA": [26.3, 28.8]}, "permittivity_between_fields_of_±1_MV_per_cm": {"r²SCAN+rVV10": 25.6, "PBEsol": 26.4, "LDA": 27.2}, "polarisation_gained_in_each_field_uC_per_cm2": {"r²SCAN+rVV10": [2.16, 2.19], "PBEsol": [2.24, 2.26], "LDA": [2.28, 2.35]}, "energy_stored_in_each_field_J_per_cm3": {"r²SCAN+rVV10": [1.07, 1.1], "PBEsol": [1.11, 1.13], "LDA": [1.13, 1.18]}}, "soft_mode_along_a_b_c_per_cm": {"r²SCAN+rVV10": [131, 266, 435], "PBEsol": [126, 256, 421], "LDA": [128, 55, 436]}, "its_share_of_the_ions'_permittivity": {"r²SCAN+rVV10": [0.13, 0.1, 0.16], "PBEsol": [0.15, 0.1, 0.17], "LDA": [0.11, 0.12, 0.18]}, "the_cell's_lowest_and_highest_optical_vibration_per_cm": {"PBEsol": [86, 868]}, "gap_eV": {"r²SCAN+rVV10": 2.99, "PBEsol": 2.61, "LDA": 2.59, "HSE06": 4.22, "dielectric-dependent hybrid": 4.43}, "dielectric-dependent_hybrid's_share_of_exact_exchange": 0.194, "space_group": {"r²SCAN+rVV10": "P1, whose arrangement is itself polar", "PBEsol": "P1, whose arrangement is itself polar", "LDA": "P1, whose arrangement is itself polar"}, "a_b_c_A": {"r²SCAN+rVV10": [4.638, 4.557, 3.044], "PBEsol": [4.649, 4.577, 3.038], "LDA": [4.604, 4.519, 3.015]}, "angles_deg": {"r²SCAN+rVV10": [88.6, 89.9, 88.8], "PBEsol": [88.6, 90.0, 88.7], "LDA": [88.7, 90.0, 88.8]}, "volume_per_formula_unit_A3": {"r²SCAN+rVV10": 32.15, "PBEsol": 32.3, "LDA": 31.34}, "mean_polar_shift_of_Ti_along_a_b_c_A": {"r²SCAN+rVV10": [-0.028, 0.12, 0.06], "PBEsol": [-0.03, 0.12, 0.062], "LDA": [-0.034, 0.121, 0.059]}, "polarisation_of_the_ions'_shifts_by_formal_charges_uC_per_cm2": {"r²SCAN+rVV10": 15.5, "PBEsol": 15.6, "LDA": 16.2}, "what_explains_them_in_r²SCAN+rVV10": {"by_element": {"Ti": {"mean_bond_A": 1.893, "shortest_bond_A": 1.724, "coordination": 4.8, "largest_shift_A": 0.63, "mean_PBEsol_born_charge_along_a_b_c_e": [5.18, 4.98, 5.17]}, "Mg": {"mean_bond_A": 2.032, "shortest_bond_A": 1.971, "coordination": 5.0, "largest_shift_A": 0.5, "mean_PBEsol_born_charge_along_a_b_c_e": [2.08, 2.03, 2.59]}, "O": {"largest_shift_A": 0.65, "mean_PBEsol_born_charge_along_a_b_c_e": [-2.52, -2.42, -2.59]}}, "framework's_bonds": {"ideal": 42, "lost": 0, "new": 0}, "cations_on_the_sites_beside_each_anion_vacancy": ["Ti Ti Ti", "Mg Mg Ti"], "valence_edge": {"over_the_mean_potential_at_the_oxygen_cores_eV": 122.39, "elements'_shares": {"O": 0.97}}, "conduction_edge": {"over_the_mean_potential_at_the_oxygen_cores_eV": 125.38, "elements'_shares": {"Ti": 0.93, "O": 0.07}}}, "changes": {"from": "rutile TiO₂, stress-free", "1000 over the mean static permittivity": {"r²SCAN+rVV10": 40.1, "PBEsol": 39.6, "LDA": 36.4, "methods_agree_on_the_sign": "yes"}, "the permittivity between fields of ±1 MV/cm along the most polarisable axis": {"r²SCAN+rVV10": -278.4, "PBEsol": -388.6, "LDA": -244.8, "methods_agree_on_the_sign": "yes"}, "the gap, in eV": {"r²SCAN+rVV10": 0.78, "PBEsol": 0.74, "LDA": 0.75, "HSE06": 0.82, "dielectric-dependent hybrid": 1.43, "methods_agree_on_the_sign": "yes"}}, "second_code": {"method": "PBEsol in Quantum ESPRESSO 7.5, with PseudoDojo's norm-conserving potentials at 100 Ry, on VASP's PBEsol structure and k-points. It has its own optical permittivity, Born charges and forces, with the ions free only along VASP's responses to fields. A negative inverse means that this structure is unstable there.", "1000_over_each_principal_static_permittivity": {"VASP": [31.8, 43.6, 56.8], "Quantum ESPRESSO": [32.2, 43.9, 57.2]}, "mean_optical_permittivity": {"VASP": 5.12, "Quantum ESPRESSO": 5.09}, "its_pressure_less_VASP's_GPa": -0.3}, "r²SCAN+rVV10_structure": {"cell_A": [[4.684, 4.603, 0.057], [4.591, -4.51, -0.053], [-4.64, -0.118, -6.089]], "fractional_positions": {"Ti": "0.3812 0.8947 0.8061; 0.0916 0.5964 0.2068; 0.2630 0.2351 0.4852; 0.6557 0.1202 0.2826; 0.7992 0.6889 0.4517; 0.4630 0.4791 0.9734", "Mg": "0.8572 0.4490 0.7431; 0.9946 0.9986 0.0194", "O": "0.3817 0.1734 0.7558; 0.3812 0.5687 0.7526; 0.0970 0.7442 0.5020; 0.8163 0.7458 0.7073; 0.1410 0.3356 0.2648; 0.1505 0.9239 0.2791; 0.1859 0.5027 0.9892; 0.5538 0.2444 0.5009; 0.9488 0.2606 0.5014; 0.6151 0.4068 0.2336; 0.2923 0.9940 0.0018; 0.6905 0.9948 0.0209; 0.6238 0.8139 0.2681; 0.7966 0.5091 0.0043"}}, "notes_on_the_results": {"doubts": ["From some starts the learned potential relaxed the rutile cell into another structure, which it put about 194 meV per formula unit lower, so that cell is probably only metastable."]}, "run_times": ["a search with the learned potential PET-MAD, 4 runs (22 atoms): 165 to 340 s each on 16 vCPUs (AMD EPYC, Intel Xeon).", "a search with the learned potential PET-MAD, 4 runs (22 atoms): 271 to 508 s each on 32 vCPUs (AMD EPYC).", "PBEsol permittivity and Born charges by perturbation theory in Quantum ESPRESSO (22 atoms): 1,953 s on 16 vCPUs (AMD EPYC).", "PBEsol forces on displaced atoms in Quantum ESPRESSO, 3 runs (22 atoms): 715 to 804 s each on 16 vCPUs (AMD EPYC).", "a relaxation with the learned potential PET-MAD, 3 runs (22 atoms): 34 to 50 s each on 8 vCPUs (AMD EPYC, Intel Xeon)."]}